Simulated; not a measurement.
{"material": "P4₂/mnm MgF₂(100) on I4/mmm WSi₂(001)", "what": "A dielectric film's permittivity, and the inverse capacitance of its ideal interface, calculated in r²SCAN+rVV10", "check_against_measurements": "The interface capacitance from this method failed its check against measurements, so it is only an ideal, abrupt interface's and shouldn't be taken for a real device's. On six measured capacitors it did worse than guessing, being about 60 m²/F too low for two of amorphous Al₂O₃, for which sapphire stood in, and from 7 too low to 9 too high for the others. The permittivities were far better than guessing, but also missed the bars that were set beforehand: the static one through a few crystals with soft modes, and the electronic one narrowly.", "cell": {"method": "Both lattices are from r²SCAN+rVV10 in VASP, and the electrode is strained to fit the film. This is the pair's smallest fit, whose faces needn't be those that would grow. The learned potential PET-MAD, with D3's dispersion, relaxed 32 placings and chose the endings and how the two lie. r²SCAN+rVV10 in our DFT code then relaxed the stack to 0.01 eV/Å, within any symmetry that it nearly had, and with the electrode's last 3 Å held where that potential left it. The DFT runs have no spin. It wasn't searched for unstable modes, and nothing tests whether the two would react.", "film": {"bulk_lattice_lengths_A": [4.586, 4.586, 3.027], "atoms": 90, "thickness_between_outer_atoms_A": 22.7, "plane_at_the_interface_before_relaxing": "3 F"}, "electrode": {"bulk_lattice_lengths_A": [3.204, 3.204, 7.795], "atoms": 36, "thickness_between_outer_atoms_A": 10.4, "plane_at_the_interface_before_relaxing": "4 Si", "strain_in_the_plane": "+1.2% and +0.2%"}, "shortest_distance_across": "1.83 Å, from the electrode's Si to the film's F"}, "definitions": "The permittivity is along the film's normal. For a film of thickness t, 1/C per area is t/(ε ε₀) plus this one interface's inverse capacitance, and a capacitor's other interface adds its own. t counts from where the film would begin if all its atoms had the density of its middle, and each Å by which that plane is moved into the film adds 11.29/ε m²/F. A negative value only means that the film acts thinner than t. The added oxide thickness is the same quantity in Å of SiO₂. The electrode's imperfect screening is included. A small part of that, the Fermi level's rise within its bands, was worked out from its levels outside the program. Here t counts from 1.32 Å above the electrode's highest atom. Our DFT code's own output counts t from the input's dielectric_boundary, midway between the two sides, and lacks that small part, so it prints another value.", "with_relaxed_ions": {"method": "r²SCAN+rVV10, on 6×3 k-points with 0.15 eV of Gaussian smearing. A charged sheet over the film draws in 3×10¹² electrons per cm², and the values come from a straight line through the potential's change in the film. The ions relax in its field, at 0 K, with the film free along its normal and in shear but clamped in its plane. Constant forces cancel those that the first relaxation left.", "program": "Our DFT code (PAW, 500 eV)", "known_error": "The permittivity was a median of 4% from measurements at room temperature, on 39 crystals, but four of the five measured above 30 came out 18 to 110% too high. The inverse capacitance failed its check, and in trials on about 40 stacks a thicker film, a tighter relaxation or an electrode's finer k-mesh moved it by up to 0.8 m²/F, but for one that then fell into another structure.", "errors_from_the_lines_bend_and_any_leak_alone": {"permittivity": 0.04, "inverse_capacitance_m2_per_F": 0.2}, "static_permittivity": 5.36, "inverse_interface_capacitance_m2_per_F": -2.3, "added_oxide_thickness_A": -0.8}, "with_frozen_ions": {"method": "r²SCAN+rVV10, on 6×3 k-points with 0.15 eV of Gaussian smearing. A charged sheet over the film draws in 3×10¹² electrons per cm², and the values come from a straight line through the potential's change in the film. The ions are frozen.", "program": "Our DFT code (PAW, 500 eV)", "known_error": "The permittivity was 5% too high on average, against 36 measured crystals. This inverse capacitance wasn't compared with measurements. A k-mesh twice as fine moved it by up to 0.3 m²/F on ten electrodes. VASP repeated it within 0.5 on five of the six stacks that had a value in both codes.", "errors_from_the_lines_bend_and_any_leak_alone": {"permittivity": 0.0004, "inverse_capacitance_m2_per_F": 0.01}, "electronic_permittivity": 1.96, "inverse_interface_capacitance_m2_per_F": 1.9, "added_oxide_thickness_A": 0.6}, "bulk_crystal": {"method": "The dielectric response of the film's bulk crystal in r²SCAN+rVV10, along the film's normal, at 0 K and in a fixed cell", "program": "our DFT code", "known_error": "Against measurements, the electronic value was 5% too high on average (41 crystals). The static one was a median of 5% off (43), but up to 60% too high where a mode is soft, and over three times too high in rutile.", "pressure_at_this_lattice_GPa": 1.2, "static_permittivity": 5.29, "electronic_permittivity": 1.96}, "structure": {"about": "As relaxed above. The first 90 atoms are the film's.", "cell_in_the_plane_A": [[0.0, 4.586], [-9.08, 0.0]], "symbols": "F Mg F F Mg F F Mg F F Mg F F Mg F F Mg F F Mg F F Mg F F Mg F F Mg F F Mg F F Mg F F Mg F F Mg F F Mg F F Mg F F Mg F F Mg F F Mg F F Mg F F Mg F F Mg F F Mg F F Mg F F Mg F F Mg F F Mg F F Mg F F Mg F F Mg F Si W Si Si W Si Si W Si Si W Si Si W Si Si W Si Si W Si Si W Si Si W Si Si W Si Si W Si Si W Si", "positions_A": "-6.05 1.69 40.68; -4.54 2.32 39.73; -6.05 3.40 38.90; -4.54 1.05 38.26; -6.05 0.09 37.40; -4.54 3.73 36.52; -6.05 1.44 35.97; -4.54 2.38 35.09; -6.05 3.30 34.20; -4.54 1.01 33.67; -6.05 0.09 32.77; -4.54 3.75 31.88; -6.05 1.46 31.36; -4.54 2.38 30.46; -6.05 3.30 29.56; -4.54 1.00 29.05; -6.05 0.08 28.15; -4.54 3.75 27.25; -6.05 1.46 26.74; -4.54 2.38 25.84; -6.05 3.31 24.95; -4.55 1.02 24.41; -6.05 0.08 23.52; -4.57 3.72 22.64; -6.05 1.42 22.04; -4.54 2.36 21.19; -6.05 3.27 20.20; -4.51 1.00 19.67; -6.05 0.07 18.79; -4.18 3.55 17.94; -3.02 1.69 40.68; -1.51 2.32 39.73; -3.02 3.40 38.90; -1.51 1.05 38.26; -3.02 0.09 37.40; -1.51 3.73 36.52; -3.02 1.44 35.97; -1.51 2.38 35.09; -3.02 3.30 34.20; -1.51 1.01 33.67; -3.02 0.09 32.77; -1.51 3.75 31.88; -3.02 1.46 31.36; -1.51 2.38 30.46; -3.02 3.30 29.56; -1.51 1.00 29.05; -3.02 0.09 28.15; -1.51 3.75 27.25; -3.02 1.46 26.73; -1.51 2.38 25.83; -3.03 3.31 24.95; -1.51 1.02 24.41; -3.04 0.08 23.53; -1.51 3.74 22.68; -3.04 1.44 22.10; -1.51 2.44 21.25; -3.07 3.38 20.45; -1.51 1.08 19.88; -2.92 4.67 18.96; -1.51 3.55 18.39; 0.00 1.69 40.68; -7.56 2.32 39.73; 0.00 3.40 38.90; -7.56 1.05 38.26; 0.00 0.09 37.40; -7.56 3.73 36.52; -9.08 1.44 35.97; -7.56 2.38 35.09; 0.00 3.30 34.20; -7.56 1.01 33.67; 0.00 0.09 32.77; -7.56 3.75 31.88; 0.00 1.46 31.36; -7.56 2.38 30.46; 0.00 3.30 29.56; -7.57 1.00 29.05; 0.00 0.09 28.15; -7.56 3.75 27.25; 0.00 1.46 26.73; -7.56 2.38 25.84; 0.01 3.31 24.95; -7.55 1.02 24.41; 0.01 0.08 23.53; -7.54 3.72 22.64; -9.06 1.44 22.10; -7.56 2.36 21.19; -9.03 3.38 20.45; -7.59 1.00 19.67; -0.10 4.67 18.96; -7.92 3.55 17.94; -6.05 1.12 6.00; -6.05 3.41 7.26; -6.05 1.11 8.51; -6.05 3.40 9.81; -6.05 1.11 11.11; -6.05 3.40 12.39; -6.05 1.07 13.74; -6.05 3.36 14.92; -6.05 1.05 16.37; -1.51 1.12 6.00; -1.51 3.41 7.26; -1.51 1.11 8.51; -1.51 3.41 9.82; -1.51 1.12 11.12; -1.51 3.42 12.41; -1.51 1.16 13.77; -1.51 3.44 14.96; -1.51 1.24 16.43; -8.32 3.41 6.00; -8.32 1.12 7.26; -8.32 3.41 8.51; -8.32 1.12 9.82; -8.32 3.41 11.11; -8.32 1.12 12.41; -8.34 3.41 13.67; -8.33 1.12 15.01; -8.26 3.42 16.15; -3.78 3.41 6.00; -3.78 1.12 7.26; -3.78 3.41 8.51; -3.78 1.12 9.82; -3.78 3.41 11.11; -3.78 1.12 12.41; -3.77 3.41 13.67; -3.77 1.12 15.01; -3.84 3.42 16.15"}, "run_times": ["structure search with the learned potential PET-MAD and D3 (126 atoms): 139 s on 16 vCPUs (Intel Xeon).", "r²SCAN+rVV10 relaxation of the stack in our DFT code (126 atoms): 418 s on 16 vCPUs (AMD EPYC).", "r²SCAN+rVV10 gating of the stack with frozen ions in our DFT code (126 atoms): 533 s on 16 vCPUs (Intel Xeon).", "r²SCAN+rVV10 gating of the stack with relaxed ions in our DFT code (126 atoms): 1,062 s on 32 vCPUs (AMD EPYC).", "r²SCAN+rVV10 dielectric response of the bulk crystal in our DFT code (6 atoms): 23 s on 16 vCPUs (AMD EPYC)."]}